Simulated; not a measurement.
{"formula": "TbMn2", "space_group": "Fd-3m", "property": "plasma frequency and Fermi velocity", "method": {"name": "r²SCAN", "program": "Our DFT code and BoltzTraP2 26.3.1", "known_error": "In our tests on 28 metals, its plasma frequencies missed the measured ones by 13% in the median and were mostly too high, most of all in the magnets Fe and FeSn, at 1.7 and 2.6 times the measured."}, "notes": ["BoltzTraP2 interpolated the bands from 224 irreducible k-points. The sums over the Fermi surface are at 300 K, without spin–orbit coupling, averaged over magnetic domains. The plasma frequency is Drude's, unscreened. All electrons are taken to have one mean free path λ, which isn't calculated. Correlations that make electrons heavier are left out.", "These are the figures of the magnetic order that is given, and can change much with that order.", "The remaining notes are on the crystal's structure and ground state.", "Tb is calculated as trivalent, with its 4f electrons held in the core, so their moment and levels are left out. Its PAW file is pslibrary's, regenerated with an added f projector that was set by agreement with VASP.", "r²SCAN can give a metal moments that are too large, or that the real one lacks, and can choose the wrong order.", "r²SCAN's large moments on Mn made several metals' volumes over 5% too large in our tests."], "caution": "The crystal's structure or ground state is in some doubt; see the notes after the results.", "structure": {"origin_choice": 2, "cell": {"a": 7.846}, "sites": [["Tb", "8a", 0.125, 0.125, 0.125], ["Mn", "16d", 0.5, 0.5, 0.5]], "relaxed_in": "r²SCAN", "starting_structure": "a measured one from the Crystallography Open Database"}, "values": {"plasma_frequency_eV": 1.47, "rms_fermi_velocity_1e5_m_per_s": 1.69, "resistivity_times_mean_free_path_1e-16_ohm_m2": 42.1}, "ground_state": {"method": "r²SCAN", "program": "our DFT code", "energy_above_hull_meV_per_atom": 0, "magnetic_order_without_4f_moments": "antiferromagnetic"}, "notes_on_the_results": {"notes": ["On their own k-mesh, these sums have 0.58 states per eV and atom at the Fermi level.", "The remaining notes are on the crystal's structure and ground state.", "Its volume ends 9% larger than in the measured structure from which it began, which is beyond the usual error.", "In its magnetic order, a distortion strains the crystal by up to 0.8% and shifts atoms by up to 0.07 Å, which is averaged out in the structure that is given."]}, "run_times": {"this_property": ["Our DFT code, r²SCAN single point with band energies, 5 runs (12 atoms, 392 k-points, spin-polarised): from 28 s (bands at 40 k-points) to 88 s (bands at 320 k-points) on 16 vCPUs (AMD EPYC), summing to 4.7 min.", "BoltzTraP2, band interpolation and Boltzmann transport, 3 runs (12 atoms, 16 bands): from 3 s (40 irreducible k-points) to 4 s (224 irreducible k-points) on 4 vCPUs (Intel Xeon), summing to 10 s.", "Together these used 76 vCPU-minutes."]}}